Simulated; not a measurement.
{"step": "cyclo[C(CH3)CH2CH2CHCH]* → MeCpH* + H*", "abbreviations": {"MeCpH": "1-methylcyclopentadiene, C6H8"}, "face": "HfSi(210)", "about": "Part of a network of reactions for the thermal atomic layer deposition of HfSi on itself. The slab was cut from the crystal at rev-vdW-DF2's lattice (a = 6.878, b = 3.778, c = 5.234 Å), and is 6.0 Å thick, with its lowest 42% of atoms held and Si outermost. In rev-vdW-DF2 it had the lowest surface energy of 39 endings of 9 low-index faces that aren't polar, each in its smallest cell, at chemical potentials midway between those of the film's equilibria with its two neighbouring solids. In rev-vdW-DF2's tests of this slab with Cl, CO and an adatom, a finer k-mesh than the energies' moved an energy of adsorption by up to 0.004 eV (0.2%), a wider cell (where the site was the same) by 0.009 eV (0.5%), and more held layers by 0.07 eV (4.1%), where the percentages are of those energies' mean size.", "method": "Plane-wave PAW DFT in our DFT code. rev-vdW-DF2 made the structures and vibrations, from starts that learned potentials proposed, and r²SCAN+rVV10, optB88-vdW and RPBE are single points on those structures. optB88-vdW is close kin to rev-vdW-DF2, so their agreement shows little, and RPBE has no dispersion, so it binds large fragments too weakly. A star marks what is adsorbed. Each fragment is alone in its cell on a clean face, where a film that grows is crowded and rough. Energies are electronic, with no zero-point energy unless they say so. The slab is Hf24Si24, with its lowest 20 atoms held, in a cell of 1.07 nm² by 25 Å, with a dipole correction. Its k-mesh is 2×2 shifted for structures and 3×3 for energies, which are extrapolated from a Gaussian smearing of 0.2 eV. Each energy had a search for lower electronic states. rev-vdW-DF2's also tested for a magnet, and the other methods have spin only where it found one. Wavenumbers are with the slab held still, so by the reduced mass the stretch of a bond to one of its atoms is too low, by up to about half where that atom is much the lighter. Reactants and products are each at their lowest found, and apart, from runs that aren't among those timed here. Atoms count as bonded within 1.22 times the sum of their covalent radii plus 0.1 Å, and hollows of different stacking aren't told apart.", "search": "The learned potential PET-MAD began 18 scans and 40 guesses with the bonds half made, and refined the lowest, which it also tried at 24 other places. Another learned potential climbed from 32 copies of the lowest tops. DFT tried 4 of the lowest paths, and a lower one may exist. Moves between sites and conformers are taken to be faster than the step. One calculator jumped between all these structures, which is the likely cause of any warning on its trajectory's energy.", "known_errors": ["Against 15 barriers of small molecules on Ru, Rh, Ir and NiAl, derived from measurements (three are those of functionals that match molecular beams, one of them RPBE), the mean absolute error was 0.41 eV (46% of the mean size) in rev-vdW-DF2, 0.50 (55%) in r²SCAN+rVV10, 0.35 (39%) in optB88-vdW and 0.16 (18%) in RPBE. On average rev-vdW-DF2 put the 7 from the gas 0.56 eV (77%) too low, the 5 splittings on the surface 0.29 eV (31%) too low and the 3 recombinations 0.28 eV (22%) too high. In rev-vdW-DF2, 29 differences between them of over 0.2 eV (0.87 on average) were 58% off, and 86% had the right sign. So rev-vdW-DF2 missed our pass mark (0.2 eV and 25%, with differences under 50% off and 85% right in sign). RPBE met it. Trends between faces are barely tested. No measured case had a halogen, a precursor or a large ligand, or was on Mo or a silicide.", "A random 162 steps were searched again on PET-MAD alone, about three times as hard and from another seed. In rev-vdW-DF2 its top was over 0.1 eV lower (about 14% of a typical barrier) in 24, and that much higher in 11. Only 10 of the lower ones were converged saddles that lead to the products, and those were at most 0.5 eV lower.", "As a test of the program alone, VASP made r²SCAN+rVV10 single points on the same structures for 1099 steps of smaller fragments without spin. Its barriers differed from our DFT code's by a mean 0.004 eV (0.6% of their mean size), and by at most 0.03."], "outcome": "The top is a saddle that was converged on DFT's forces, with a negative curvature along its mode. DFT relaxations from its two sides gave the structures before and after it. Those could stop at 0.05 eV/Å, so either may be a shelf and no true minimum.", "top_above_the_reactants_eV": {"rev-vdW-DF2": 0.54, "r²SCAN+rVV10": 0.63, "optB88-vdW": 0.58, "RPBE": 0.69, "range": "0.15 eV, 25% of their mean size (0.09 eV without RPBE)"}, "reaction_energy_eV": {"rev-vdW-DF2": 0.0, "r²SCAN+rVV10": 0.02, "optB88-vdW": 0.07, "RPBE": 0.27, "range": "0.27 eV, of values near zero (0.07 eV without RPBE)", "signs": "too near zero to tell"}, "rates": {"about": "By transition-state theory, at kT/h over the highest in free energy of the top and the two sides, with no tunnelling, diffusion or count of equivalent paths. Where two fragments meet, a constant is per site, and is to be multiplied by both coverages. The adsorbate's atoms vibrate harmonically on a rigid slab, with imaginary modes and those under 50 cm⁻¹ raised to that, which understates the entropy of what is loosely bound.", "°C": [200, 300, 400], "forward": {"rev-vdW-DF2_zero_point_change_to_the_top_eV": -0.16, "rev-vdW-DF2_prefactor_over_the_top_at_300_°C_per_s": "8.0e+12", "log10_rate_constant_per_s": {"rev-vdW-DF2": [8.7, 9.5, 10.1], "r²SCAN+rVV10": [7.8, 8.8, 9.5], "optB88-vdW": [8.3, 9.2, 9.8], "RPBE": [7.1, 8.2, 9.0], "range": [1.6, 1.3, 1.1], "range_without_RPBE": [0.9, 0.7, 0.6]}}, "backward": {"rev-vdW-DF2_zero_point_change_to_the_top_eV": -0.01, "rev-vdW-DF2_prefactor_over_the_top_at_300_°C_per_s": "2.3e+13", "log10_rate_constant_per_s": {"rev-vdW-DF2": [7.6, 8.6, 9.4], "r²SCAN+rVV10": [6.9, 8.1, 8.9], "optB88-vdW": [7.9, 8.9, 9.6], "RPBE": [8.9, 9.7, 10.3], "range": [2.0, 1.6, 1.4], "range_without_RPBE": [1.0, 0.8, 0.7]}}}, "in_rev-vdW-DF2": {"apart": {"cyclo[C(CH3)CH2CH2CHCH]*": "C to 1 Hf; C to 1 Si", "MeCpH*": "C to 1 Hf (×2); C to 2 Hf; C to 1 Si", "H*": "H to 2 Hf"}, "along_the_path": {"before": {"eV_against_the_top_on_the_structures_mesh": -0.27, "parting_C10–H11_Å": 1.16, "bonded": "C to 1 Hf (×4); H to 1 Hf"}, "top": {"eV_against_the_top_on_the_structures_mesh": 0.0, "parting_C10–H11_Å": 1.63, "bonded": "C to 1 Hf (×3); H to 2 Hf"}, "after": {"eV_against_the_top_on_the_structures_mesh": -0.12, "parting_C10–H11_Å": 2.31, "bonded": "C to 1 Hf (×2); H to 2 Hf"}}, "at_the_top": {"bonds_to_the_slab_Å": {"C6–Hf(s)": [2.58], "C8–Hf(s)": [2.47], "C10–Hf(s)": [2.69], "H11–Hf(s)": [1.98, 2.14]}, "own_bonds_Å": {"C1–C5": 1.49, "C5–C6": 1.38, "C6–C8": 1.46, "C8–C10": 1.42, "C5–C13": 1.52, "C10–C13": 1.51}, "bader_charge_e": -0.59, "bader_charges_e": {"C1": 0.03, "C5": -0.09, "C6": -0.15, "C8": -0.2, "C10": -0.08, "C13": 0.03}, "work_function_eV": {"clean": 4.4, "with_it": 3.69}, "d_band_centre_of_the_bonded_atoms_when_clean_eV": 1.42, "largest_move_of_a_slab_atom_Å": 0.38, "wavenumbers_cm-1": "677i 60 70 93 100 158 212 274 302 320 442 563 576 666 747 792 824 841 907 931 969 982 996 1019 1051 1120 1167 1219 1257 1319 1341 1358 1400 1410 1412 1430 1514 2834 2901 2939 2978 3004 3092 3107 3127", "structure_Å": "C1 0.00 0.00 2.95; H2 -0.91 0.55 2.67; H3 0.86 0.49 2.45; H4 0.16 0.12 4.03; C5 -0.10 -1.44 2.59; C6 -1.25 -2.15 2.33; H7 -2.26 -1.74 2.35; C8 -0.95 -3.56 2.12; H9 -1.66 -4.38 2.11; C10 0.47 -3.69 2.21; H11 1.16 -3.45 0.76; H12 0.95 -4.67 2.32; C13 1.02 -2.44 2.86; H14 2.02 -2.13 2.52; H15 1.07 -2.60 3.96; Hf(s) -0.39 -2.55 -0.07; Hf(s) 2.52 -3.84 -0.86"}}, "run_times": ["a search for a fragment's poses with the learned potential PET-MAD (63 atoms): 557 s on 16 vCPUs (Intel Xeon).", "a search for a step's saddles with the learned potential PET-MAD (63 atoms): 1,607 s on 16 vCPUs (Intel Xeon).", "rev-vdW-DF2 search for a saddle and its ends in our DFT code, with the learned potential PET-MAD choosing the steps, 2 runs (63 atoms): 297 to 1,531 s each on 16 vCPUs (AMD EPYC, Intel Xeon).", "rev-vdW-DF2 relaxation of a slab in our DFT code (48 atoms): 69 s on 16 vCPUs (Intel Xeon).", "rev-vdW-DF2 single point on a slab in our DFT code, with a search for lower electronic states, 3 runs (48 to 63 atoms): 46 to 223 s each on 16 vCPUs (AMD EPYC).", "r²SCAN+rVV10 single point on a slab in our DFT code, with a search for lower electronic states, 2 runs (48 to 63 atoms): 94 to 258 s each on 16 vCPUs (AMD EPYC).", "optB88-vdW single point on a slab in our DFT code, with a search for lower electronic states, 2 runs (48 to 63 atoms): 44 to 55 s each on 16 vCPUs (AMD EPYC, Intel Xeon).", "RPBE single point on a slab in our DFT code, with a search for lower electronic states, 2 runs (48 to 63 atoms): 33 to 45 s each on 16 vCPUs (AMD EPYC, Intel Xeon).", "searches for saddles and their ends with a learned potential, and not DFT (63 atoms): 21 s on one shared H100.", "rev-vdW-DF2 force constants of an adsorbate by finite differences in our DFT code, 3 runs (63 atoms): 487 to 673 s each on 16 vCPUs (AMD EPYC, Intel Xeon)."]}